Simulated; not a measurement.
{"series": "The ions of BH₃₋ₙ(NMe2)ₙ, in the gas", "what_changes": "the number of H ligands that NMe2 replaces, n", "about": "These values are gathered from the members' own records, and the series may have further members that aren't given here. A pair of members is compared in the methods that have both. The methods disagree on it if two put it in opposite orders, each by more than any stated margin, and it's otherwise too close to tell if one is within that margin. Signs are counted likewise. A percentage is null where the mean size is within the margin. Agreement between methods doesn't show that they're right.", "quantities": [{"quantity": "the vertical ionisation energy, in eV", "methods_and_checks": ["Single points in PySCF, in a triple-zeta basis with diffuse functions (quadruple zeta for CCSD(T)), on ωB97X-D3(BJ) structures, with a shared spin–orbit shift and, unless the value is vertical, zero-point energy. A member may never have been made. The check that follows covers only the members that are marked as within it. On 58 measured vertical ionisation energies of main-group molecules (all closed-shell, and mostly halides, hydrides and organics), ωB97M-V is off by a mean of 0.14 eV (1.3%), which passes the limit of 3% that was set beforehand, as do its trends."], "members": [{"member": "BH3", "note": "It's within the check.", "ωB97M-V": 13.18, "PBE0-D3(BJ)": 13.02, "r²SCAN-D4": 12.94, "B2GP-PLYP-D3(BJ)": 13.15, "CCSD(T)": 13.29}, {"member": "BH2(NMe2)", "note": "It's within the check.", "ωB97M-V": 9.62, "PBE0-D3(BJ)": 9.5, "r²SCAN-D4": 9.42, "B2GP-PLYP-D3(BJ)": 9.63, "CCSD(T)": 9.75}, {"member": "BH(NMe2)2", "note": "It's within the check.", "ωB97M-V": 7.85, "PBE0-D3(BJ)": 7.57, "r²SCAN-D4": 7.38, "B2GP-PLYP-D3(BJ)": 7.78, "CCSD(T)": 7.87}], "agreement": {"margin": 0.05, "all methods": {"on_each_member's_sign": {"agree": 3, "disagree": 0}, "on_each_pair's_order": {"agree": 3, "disagree": 0}}, "PBE0-D3(BJ) against ωB97M-V": {"on_each_member's_sign": {"agree": 3, "disagree": 0}, "on_each_pair's_order": {"agree": 3, "disagree": 0}, "mean_difference": -0.187, "mean_absolute_difference_as_percent_of_the_mean_size": 1.8, "mean_absolute_difference_in_changes_between_members_as_percent_of_their_mean_size": 3.0}, "r²SCAN-D4 against ωB97M-V": {"on_each_member's_sign": {"agree": 3, "disagree": 0}, "on_each_pair's_order": {"agree": 3, "disagree": 0}, "mean_difference": -0.303, "mean_absolute_difference_as_percent_of_the_mean_size": 3.0, "mean_absolute_difference_in_changes_between_members_as_percent_of_their_mean_size": 5.1}, "B2GP-PLYP-D3(BJ) against ωB97M-V": {"on_each_member's_sign": {"agree": 3, "disagree": 0}, "on_each_pair's_order": {"agree": 3, "disagree": 0}, "mean_difference": -0.03, "mean_absolute_difference_as_percent_of_the_mean_size": 0.4, "mean_absolute_difference_in_changes_between_members_as_percent_of_their_mean_size": 1.5}, "CCSD(T) against ωB97M-V": {"on_each_member's_sign": {"agree": 3, "disagree": 0}, "on_each_pair's_order": {"agree": 3, "disagree": 0}, "mean_difference": 0.0867, "mean_absolute_difference_as_percent_of_the_mean_size": 0.8, "mean_absolute_difference_in_changes_between_members_as_percent_of_their_mean_size": 2.1}}}, {"quantity": "the adiabatic ionisation energy, in eV", "methods_and_checks": ["Single points in PySCF, in a triple-zeta basis with diffuse functions (quadruple zeta for CCSD(T)), on ωB97X-D3(BJ) structures, with a shared spin–orbit shift and, unless the value is vertical, zero-point energy. A member may never have been made. Each ion has the lowest form that any start reached. Other isomers weren't searched for, and may lie lower. The check that follows covers only the members that are marked as within it. On 34 measured adiabatic ionisation energies of main-group molecules (mostly small hydrides, halides and alkyls, and none of Ga, In, Sn or Zn), ωB97M-V is off by a mean of 0.16 eV (1.6%), which passes the limit of 3% that was set beforehand, as do its trends."], "members": [{"member": "BH3", "note": "It's within the check.", "ωB97M-V": 11.87, "PBE0-D3(BJ)": 11.75, "r²SCAN-D4": 11.71, "B2GP-PLYP-D3(BJ)": 11.86, "CCSD(T)": 11.98}, {"member": "BH2(NMe2)", "ωB97M-V": 9.16, "PBE0-D3(BJ)": 9.03, "r²SCAN-D4": 8.93, "B2GP-PLYP-D3(BJ)": 9.16, "CCSD(T)": 9.28}, {"member": "BH(NMe2)2", "ωB97M-V": 7.71, "PBE0-D3(BJ)": 7.45, "r²SCAN-D4": 7.26, "B2GP-PLYP-D3(BJ)": 7.64, "CCSD(T)": 7.73}], "agreement": {"margin": 0.05, "all methods": {"on_each_member's_sign": {"agree": 3, "disagree": 0}, "on_each_pair's_order": {"agree": 3, "disagree": 0}}, "PBE0-D3(BJ) against ωB97M-V": {"on_each_member's_sign": {"agree": 3, "disagree": 0}, "on_each_pair's_order": {"agree": 3, "disagree": 0}, "mean_difference": -0.17, "mean_absolute_difference_as_percent_of_the_mean_size": 1.8, "mean_absolute_difference_in_changes_between_members_as_percent_of_their_mean_size": 3.4}, "r²SCAN-D4 against ωB97M-V": {"on_each_member's_sign": {"agree": 3, "disagree": 0}, "on_each_pair's_order": {"agree": 3, "disagree": 0}, "mean_difference": -0.28, "mean_absolute_difference_as_percent_of_the_mean_size": 2.9, "mean_absolute_difference_in_changes_between_members_as_percent_of_their_mean_size": 7.0}, "B2GP-PLYP-D3(BJ) against ωB97M-V": {"on_each_member's_sign": {"agree": 3, "disagree": 0}, "on_each_pair's_order": {"agree": 3, "disagree": 0}, "mean_difference": -0.0267, "mean_absolute_difference_as_percent_of_the_mean_size": 0.3, "mean_absolute_difference_in_changes_between_members_as_percent_of_their_mean_size": 1.7}, "CCSD(T) against ωB97M-V": {"on_each_member's_sign": {"agree": 3, "disagree": 0}, "on_each_pair's_order": {"agree": 3, "disagree": 0}, "mean_difference": 0.0833, "mean_absolute_difference_as_percent_of_the_mean_size": 0.9, "mean_absolute_difference_in_changes_between_members_as_percent_of_their_mean_size": 2.4}}}, {"quantity": "the peak of the total cross section for ionisation by electrons, in Å²", "methods_and_checks": ["The binary-encounter-Bethe (BEB) model, on PySCF's Hartree–Fock orbitals with its threshold moved to DFT's ionisation energy, or on G₀W₀'s levels from ωB97X-D3(BJ). Both have core potentials beyond Ne. On 13 measured peak cross sections of main-group molecules (etchants, CO2 and halides of Si, Ga, Ge and Sn), BEB on Hartree–Fock's levels is off by a mean of 1.54 Å² (20.6%), and it misses the limits that were set beforehand (20% in values, 50% in their differences, and 85% of those with the right sign). On those 13, BEB on G₀W₀'s levels is off by 22.7%, and misses the limits too. On 7 more (alcohols, oxides of nitrogen and C2H2), which are too few to judge, the two are off by 12.5% and 20.6%, or 16.1% and 19.5% with a rough value for SiMe4."], "members": [{"member": "BH3", "BEB on Hartree–Fock's levels": 3.24, "BEB on G₀W₀'s levels": 3.23}, {"member": "BH2(NMe2)", "BEB on Hartree–Fock's levels": 10.0, "BEB on G₀W₀'s levels": 10.8}, {"member": "BH(NMe2)2", "BEB on Hartree–Fock's levels": 17.5, "BEB on G₀W₀'s levels": 19.4}], "agreement": {"BEB on G₀W₀'s levels against BEB on Hartree–Fock's levels": {"on_each_member's_sign": {"agree": 3, "disagree": 0}, "on_each_pair's_order": {"agree": 3, "disagree": 0}, "mean_difference": 0.897, "mean_absolute_difference_as_percent_of_the_mean_size": 8.8, "mean_absolute_difference_in_changes_between_members_as_percent_of_their_mean_size": 13.4}}}, {"quantity": "the mean static electronic polarisability, in Å³", "methods_and_checks": ["ωB97M-V without its VV10 term, in PySCF, with all electrons in x2c-TZVPPall and diffuse functions. The polarisability is the electronic part alone, from the dipole in small static fields. The check that follows covers only the members that are marked as within it. On 16 measured polarisabilities (of hydrides, halides, three metallocenes and OsO4), ωB97M-V is off by a mean of 0.31 Å³ (3.6%), which passes the limit of 6% that was set beforehand, as do its trends."], "members": [{"member": "BH3", "ωB97M-V": 2.6}, {"member": "BH2(NMe2)", "ωB97M-V": 7.65}, {"member": "BH(NMe2)2", "ωB97M-V": 12.9}]}]}